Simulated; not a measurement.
{"formula": "Na3Sc3MoO8", "space_group": "C2/m", "property": "band gap", "method": {"name": "HSE06, without phonons or spin–orbit coupling", "program": "dft", "known_error": "In our one test on a magnet of a 4d or 5d metal HSE06's gap was about 2 eV wider than the measured one, and in 44 magnetic insulators of 3d metals it missed by 0.7 eV on average."}, "notes": ["Whether the gap is direct is judged in the zone of the magnetic cell, which is twice as large as the crystal's primitive cell and folds its bands.", "An atomic sphere holds only a third to three quarters of a 4d or 5d ion's spin.", "The remaining notes are on the crystal's structure and ground state.", "The gap in r²SCAN+U may be too narrow, but a U on Mo or W can also open a gap in a crystal that is really a metal.", "r²SCAN+U can choose the wrong magnetic order, or give one to a crystal that really has none.", "With a U, an order of the d orbitals can distort a crystal far more than it really does."], "caution": "Some of these results are doubtful; see the notes after them.", "values": {"band_gap_eV": 1.75, "gap_type": "indirect, but nearly direct", "least_direct_gap_eV": 1.77, "sizes_of_the_largest_moments_within_atomic_spheres_μB": {"Mo": 1.08}}, "structure": {"cell": {"a": 10.95, "b": 6.264, "c": 6.532, "beta": 123.62}, "sites": [["Na", "2a", 0, 0, 0], ["Na", "4e", 0.25, 0.25, 0], ["Sc", "2d", 0, 0.5, 0.5], ["Sc", "4f", 0.25, 0.25, 0.5], ["Mo", "2c", 0, 0, 0.5], ["O", "4i", 0.2308, 0, 0.6971], ["O", "4i", 0.2677, 0, 0.2987], ["O", "8j", 0.0152, 0.2389, 0.3053]], "relaxed_in": "r²SCAN+U (U = 2.7 eV on Mo)", "starting_structure": "a calculated one from the Alexandria database"}, "ground_state": {"method": "r²SCAN+U", "program": "dft", "energy_above_hull_meV_per_atom": 46, "band_gap_eV": 1.55, "magnetic_order": "antiferromagnetic"}, "notes_on_the_results": {"notes": ["HSE06 can hold up moments and open a false gap in a compound of a 4d or 5d metal that is really a metal, as many ruthenates and molybdates are.", "The remaining notes are on the crystal's structure and ground state.", "The crystal's structure is within 0.1 Å of space group R-3m.", "The crystal's relaxation began in space group R-3m with 15 atoms in the primitive cell, and didn't keep that symmetry."]}, "run_times": {"this_property": ["HSE06 single point with band energies, 2 runs (30 atoms, 24 k-points, bands at 5 k-points, spin-polarised): 2.8 to 2.9 min each on 16 vCPUs (Intel Xeon).", "PBEsol+U single point, 2 runs (30 atoms, 8 k-points, spin-polarised): 15 s each on 4 vCPUs (Intel Xeon).", "PBEsol+U search for the lowest filling of the orbitals (30 atoms, 8 k-points, spin-polarised, light settings): 1.8 min on 4 vCPUs (Intel Xeon).", "Together these used 1.7 vCPU-hours."]}}